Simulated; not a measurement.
{"formula": "Tl4Si5O12", "space_group": "C2/c", "property": "spin–orbit splittings at the band edges", "method": {"name": "r²SCAN with spin–orbit coupling", "program": "dft", "known_error": "In our tests on 11 semiconductors with no atom heavier than tellurium, r²SCAN's split-off energies were typically 5% under the measured ones (in Carrier and Wei, arXiv:cond-mat/0403409), while its gaps are usually too narrow, and its spin splittings have had only one test against measurement (Sakano et al., arXiv:1205.3005)."}, "notes": ["The bands, and so the gap, were made self-consistent with spin–orbit coupling, with no atom moved.", "The crystal has an inversion, which with time reversal keeps every level twofold, so no band's spins are split.", "Coordinates of k are in the reciprocal axes of the conventional cell.", "The remaining notes are on the crystal's structure and ground state.", "The gap in r²SCAN is typically 20 to 30% too narrow, by our tests.", "With spin–orbit coupling a gap in r²SCAN is usually too narrow, so it needn't be nearer the real one than the gap without."], "caution": "The crystal's structure or ground state is in some doubt; see the notes after the results.", "structure": {"cell": {"a": 9.233, "b": 11.665, "c": 13.212, "beta": 94.71}, "sites": [["Tl", "8f", 0.1018, 0.0297, 0.3771], ["Tl", "8f", 0.1683, 0.202, 0.6307], ["Si", "4e", 0, 0.4899, 0.25], ["Si", "8f", 0.0574, 0.3048, 0.0814], ["Si", "8f", 0.2261, 0.3926, 0.8974], ["O", "8f", 0.0512, 0.4127, 0.1588], ["O", "8f", 0.0936, 0.238, 0.4377], ["O", "8f", 0.1061, 0.3557, 0.9748], ["O", "8f", 0.1352, 0.4304, 0.7911], ["O", "8f", 0.1652, 0.0093, 0.0592], ["O", "8f", 0.1865, 0.2226, 0.1327]], "relaxed_in": "r²SCAN", "starting_structure": "a measured one from the Crystallography Open Database"}, "values": {"r²SCAN_gap_without_the_coupling_eV": 3.58, "r²SCAN_gap_with_the_coupling_eV": 3.44, "valence_top_at": "near k = (0, 0.33, 0)", "conduction_bottom_at": "Γ", "valence_spin_splitting_meV": 0, "valence_spin_splitting_coefficient_α_eV_Å": 0, "conduction_spin_splitting_meV": 0, "conduction_spin_splitting_coefficient_α_eV_Å": 0}, "ground_state": {"method": "r²SCAN", "program": "dft", "energy_above_hull_meV_per_atom": 0, "magnetic_order": "none"}, "notes_on_the_results": {"notes": ["Without the coupling, neither edge is a threefold level that lies clear of the other bands, so no split-off energy is given.", "The remaining notes are on the crystal's structure and ground state.", "The ground state's band edges weren't searched for again with spin–orbit coupling, so its gap with that may be too wide."]}, "run_times": {"this_property": ["r²SCAN+SOC single point with band energies (42 atoms, 18 k-points, with a search for the band edges over many further k-points): 33 s on 16 vCPUs (AMD EPYC)."]}}